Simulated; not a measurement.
{"material": "amorphous Sn₆₄Zn₃₆ oxide", "nominal_atomic_percent": {"O": 62.12, "Sn": 24.24, "Zn": 13.64}, "how_its_cells_were_made": "The learned potential PET-MAD-S 1.6 cooled 6 melts of about 99 atoms (starting temperature 3200 to 4000 K) at 72 to 210 K/ps, with its pressure corrected to DFT's, to 45% of their starting temperature, and then to 300 K in a few ps. VASP, in r²SCAN+rVV10 without spin, then relaxed each glass's atoms and volume at 0 K. Springs kept the hot anions from pairing. So fast a quench leaves more disorder than a real glass has, and the composition may really crystallise or unmix.", "cell": "Number 1 of 6. One cell's values scatter about the glass's.", "atoms_in_the_cell": {"O": 62, "Sn": 24, "Zn": 14}, "structure": {"method": "A learned potential's quench, last relaxed in r²SCAN+rVV10 by our DFT code.", "cubic_cell_side_angstrom": 10.846, "positions_angstrom": {"O": [[10.64, 3.76, 7.26], [6.28, 5.45, 6.55], [8.68, 4.93, 9.74], [10.52, 4.27, 4.24], [9.72, 5.15, 2.0], [1.37, 8.3, 5.45], [10.27, 8.19, 2.68], [7.9, 8.29, 6.14], [6.35, 7.11, 4.45], [5.01, 1.22, 0.11], [4.69, 4.11, 8.01], [9.83, 1.88, 2.52], [8.62, 5.89, 7.45], [6.03, 6.36, 9.21], [1.14, 6.67, 1.46], [7.58, 4.9, 3.97], [4.29, 9.18, 4.64], [8.42, 2.17, 4.86], [2.18, 8.94, 3.1], [3.04, 10.74, 9.59], [6.39, 6.08, 1.28], [5.91, 0.9, 8.23], [3.76, 6.45, 6.06], [1.68, 5.88, 4.17], [1.97, 3.53, 1.82], [6.69, 0.15, 5.19], [2.49, 8.48, 0.21], [7.8, 3.13, 7.56], [6.93, 1.65, 2.73], [2.25, 0.42, 4.8], [2.65, 3.64, 5.86], [10.79, 9.9, 0.25], [3.52, 1.33, 7.6], [2.53, 9.6, 7.23], [8.43, 7.56, 0.36], [7.71, 9.26, 3.67], [8.1, 1.38, 10.63], [5.2, 9.26, 9.73], [0.7, 1.11, 7.27], [4.87, 9.77, 2.02], [3.39, 5.52, 0.29], [0.2, 1.82, 10.31], [8.76, 10.53, 1.83], [5.05, 3.5, 1.55], [7.89, 3.72, 1.44], [8.52, 0.61, 7.4], [2.56, 0.31, 1.47], [5.4, 8.87, 7.09], [10.02, 10.49, 4.82], [10.71, 9.23, 7.34], [2.9, 7.14, 8.61], [0.21, 7.35, 9.28], [0.84, 4.95, 9.85], [6.15, 3.54, 9.96], [0.73, 6.08, 7.01], [5.3, 2.53, 5.75], [4.77, 4.37, 4.07], [3.98, 1.61, 3.27], [2.91, 2.63, 10.18], [8.17, 9.3, 9.16], [3.95, 6.66, 2.91], [9.64, 6.76, 4.77]], "Sn": [[4.5, 4.51, 6.05], [8.9, 3.5, 3.28], [6.25, 9.03, 5.17], [3.0, 7.54, 4.48], [3.96, 9.97, 0.3], [9.86, 0.9, 0.73], [4.26, 10.24, 8.05], [3.43, 2.23, 1.36], [3.47, 10.52, 3.29], [0.92, 4.55, 5.74], [10.8, 6.25, 3.19], [1.99, 6.59, 10.33], [4.56, 2.37, 9.04], [7.0, 1.68, 6.47], [1.01, 8.79, 1.54], [0.91, 10.41, 6.0], [1.4, 7.92, 7.49], [5.75, 5.77, 3.12], [10.29, 5.38, 8.47], [8.36, 0.44, 3.69], [8.28, 5.57, 0.72], [7.88, 6.26, 5.59], [7.0, 4.75, 8.37], [6.61, 2.31, 0.82]], "Zn": [[9.77, 8.62, 9.99], [4.7, 7.09, 7.77], [9.54, 8.67, 4.62], [2.77, 5.27, 2.17], [5.57, 2.57, 3.75], [1.14, 3.42, 0.06], [7.54, 0.3, 9.17], [9.85, 2.03, 7.37], [6.77, 8.09, 9.71], [1.62, 1.09, 9.0], [8.82, 9.51, 7.29], [8.34, 8.67, 1.93], [3.23, 1.78, 5.73], [5.16, 5.14, 10.78]]}}, "density": {"method": "The volume that VASP's r²SCAN+rVV10 gave after the learned potential's quench.", "known_error": "It was 4% from the measured density (root mean square) in 45 oxide glasses and dense films.", "g_per_cm3": 6.19}, "thermal_conductivity": {"method": "Calculated by the harmonic theory of Allen and Feldman, in r²SCAN+rVV10 without spin, by our plane-wave PAW DFT code. That relaxed the cell's atoms again at its volume, to 0.003 eV/Å, and found its force constants by perturbation theory, at 500 eV and Γ. They were interpolated to 4×4×4 wavevectors, with the long-ranged forces of the Born charges. A mode's diffusivity sums its couplings to the others by the heat flux, and we gave that sum's delta function a Gaussian's standard deviation of 1 meV, which is four spacings of the lower half of the modes. The modes have Bose–Einstein statistics, and the structure is frozen at every temperature. Anharmonicity, the long free paths of sound waves, any electrons' heat and a film's interfaces are left out.", "known_error": "It usually reads low, and it failed its check on films. For about 55 bulk oxide glasses at room temperature, it gave a median 0.8 of the measured value, and 0.65 to 1.1 for eight in ten. About a quarter of those were measured as diffusivities, which we multiplied by our own heat capacities. For 19 oxide and nitride films the median was 0.8 too, but that range was 0.5 to 1.6, and it predicted the changes between one laboratory's films no better than assuming none. In–Zn and In–Ga–Zn oxides read 0.45 to 0.75, and no oxide of Hf or Zr could be checked. Other temperatures are nearly unchecked, and the cold values can be much lower still, as Si₃N₄'s was at 100 K.", "at_300_k_w_per_m_k": 0.807, "along_x_y_and_z_at_300_k_w_per_m_k": [0.752, 0.856, 0.813], "by_temperature_w_per_m_k": {"100 K": 0.45, "150 K": 0.594, "200 K": 0.692, "250 K": 0.76, "300 K": 0.807, "400 K": 0.864, "500 K": 0.896, "600 K": 0.914}}, "dielectric_response": {"method": "Perturbation theory in r²SCAN+rVV10 by our DFT code, on a shifted 2×2×2 mesh, with the ions' part from the harmonic modes at Γ. One soft mode can dominate that part in a cell.", "known_error": "These weren't themselves checked against measurements. In 356 oxide cells both constants were a median 2% above those of a method in VASP, whose static constant erred by about 25% against measured oxides. That one was 1.6 to 1.8 times too high for five of nine films with much La or Zr, and only 0.4 to 0.6 of the four highest measured constants, those of Nb₂O₅, SrTa₂O₆, LaLuO₃ and a bismuth borate.", "electronic_dielectric_constant": 4.15, "static_dielectric_constant": 13.7, "mean_born_charges_e": {"O": -2.06, "Sn": 4.04, "Zn": 2.19}}, "notes_on_the_results": {"remarks": ["1 of the 6 melts showed Bragg peaks at first, and ended amorphous only when cooled again, faster."]}, "run_times": ["r²SCAN+rVV10 relaxation, perturbation theory with a field and Allen–Feldman sums in our DFT code (100 atoms): 654 s on 16 vCPUs (AMD EPYC)."]}